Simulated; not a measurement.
{"formula": "Mg7Au2Sn", "space_group": "I4/mmm", "property": "Mössbauer parameters", "of": {"nucleus": "197Au"}, "method": {"name": "r²SCAN", "program": "dft", "known_error": "Those of linear gold(I) were 11 to 38% too small, and those of square-planar gold(III) up to 1.9 mm/s off, most of all where the measured one is near zero."}, "notes": ["Spin–orbit coupling is left out, which can move the gradients at and beside Au and Sn. In our tests it moved some heavy elements' by next to nothing, and Bi's in Bi₂Se₃ by over half.", "The line was fitted to shifts from −1.47 to +2.45 mm/s, so one outside that range may be further off."], "structure": {"cell": {"a": 4.562, "c": 20.881}, "sites": [["Mg", "2a", 0, 0, 0], ["Mg", "4d", 0, 0.5, 0.25], ["Mg", "8g", 0, 0.5, 0.1022], ["Au", "4e", 0, 0, 0.1709], ["Sn", "2b", 0, 0, 0.5]], "relaxed_in": "r²SCAN", "starting_structure": "a calculated one from the Alexandria database"}, "values": {"sites": {"Au": {"isomer_shift_mm_per_s": null, "quadrupole_splitting_mm_per_s": 0.05, "Vzz_1e21_V_per_m2": 0.5, "asymmetry": 0, "Vzz_axis": "along c"}}}, "ground_state": {"method": "r²SCAN", "program": "dft", "energy_above_hull_meV_per_atom": 40, "magnetic_order": "none"}, "notes_on_the_results": {"notes": ["The parameters are for atoms at rest. Velocities are for the γ ray of 77.3 keV. The splitting has the sign of eQVzz, for the ground level's tabulated quadrupole moment Q of +547 mb (Stone, IAEA, INDC(NDS)-0833, 2021).", "At Au the isomer shift comes out as +6.13 mm/s.", "At Au, a coarser mesh of k-points changes the quadrupole splitting by 0.01 mm/s.", "By Löwdin's projections in the DFT code, Au's d orbitals hold 9.84 electrons, and dxy + dx²−y² − (dxz + dyz)/2 − dz² is +0.01, with z along the axis of Vzz. These counts move charge from anions to cations, so they compare only between sites with like neighbours, and to about 0.03 electron. A positive imbalance makes Vzz more positive, but uneven p orbitals, which aren't counted, often outweigh it.", "The isomer shift is against a source in Pt, from the density at the nucleus by a straight line that is fitted to the measured shifts of 12 sites. It misses those by nearly a fifth of their range, so the shift isn't given as a value."]}, "run_times": {"this_property": ["r²SCAN single point with electric field gradients (10 atoms, 1,944 k-points): 55 s on 4 vCPUs (Intel Xeon).", "r²SCAN single point with electric field gradients on a coarser k-mesh as a check (10 atoms, 1,125 k-points): 33 s on 4 vCPUs (Intel Xeon).", "r²SCAN single point (10 atoms, 512 k-points): 29 s on 4 vCPUs (AMD EPYC).", "Together these used 7.8 vCPU-minutes."]}}